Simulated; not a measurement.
{"material": "amorphous Hf₀.₆Mg₀.₄O₁.₆ on Si", "family": "amorphous insulators on silicon, germanium and other cubic channels", "design": {"channel": "Si", "host": "Hf", "guest": "Mg", "share": 0.4, "nitrogen": 0}, "what": "band alignment of amorphous Hf₀.₆Mg₀.₄O₁.₆ and Si(001), as the mean of 10 stacks", "method": "A stack is periodic, with two abrupt interfaces on Si(001), and has no native oxide, interlayer, hydrogen or fixed charge. The insulator has just enough extra anions to take the electrons of the faces' cut bonds. The insulator was melted and quenched between the faces by the learned potential PET-MAD, with every mass set to 25 u, under restraints that keep the channel whole, its back bonds free of anions, the anions apart and the film unpolarised. Then r²SCAN relaxed it for up to about eight steps at one k-point, with the channel's inner planes held, and lined up the two sides by the potentials at their atoms. The insulator's edges are medians over 6 cells of the glass alone, which PET-MAD quenched and r²SCAN relaxed. They are from PBE0 with 1/ε∞ of exact exchange, in one snapshot of PET-MAD's zero-point and 300 K vibrations. The channel's edges are HSE06's at r²SCAN's lattice, with the valence edge raised as spin–orbit coupling raises r²SCAN's. The code is our DFT code, but for the channel's lattice and spin–orbit shift and the glass's ε∞, which are VASP's. The optical permittivity is from r²SCAN in VASP.", "check_against_measurements": {"summary": "This method failed its check, against internal photoemission from one group on 12 channels and photoemission from seven groups on silicon. Between channels, a change in the insulator's conduction edge over the channel's valence edge was 0.68 eV off (root mean square), where 0.5 was allowed and predicting no change gives 0.70. A change of insulator was 0.69 eV off for electrons, against 0.64, and 0.87 for holes, against 0.92. Without silica, both were about twice as far off as predicting no change. Against internal photoemission, the conduction edges of insulators other than silica lay 0.5 eV too low on silicon, on average, and 0.5 eV too high on germanium. Barriers for holes were 0.7 eV too high on average, and Al₂O₃'s and HfO₂'s on silicon 0.9 to 2.3 eV too high. Nine of the alloy channels weren't compared, SiGe among them. The channel's gap, which the barrier for electrons subtracts, is unchecked, as are the density, the permittivity and the bonds.", "properties": {}}, "caveats": ["The potential feels no long-range field, and it sets where the ions near the interface end up, and so the interface's dipole. Melting eight pairs again in r²SCAN moved their mean barriers by up to 0.7 eV, and the standard errors leave that out.", "A stack has a gap if r²SCAN gives it over 0.3 eV at its one k-point. The others are averaged in, and the mean is unsound if they are the majority.", "By our own rule, a cell is partly crystallised if its cations' strongest Bragg peak is over half a perfect crystal's. Glassy ones have 0.15 to 0.4 of it, and some lie between.", "The hybrid's gaps of these glasses can miss those of real films by about 2 eV either way. Silica's is 9.9 eV against a measured 8.9 (Afanas'ev and Stesmans, 2000)."], "against_photoemission": "This very pair wasn't compared. In the check's HfO₂ on Si, the insulator's conduction edge over the channel's valence edge is 0.65 eV below the median of 3 series of measurements (whose values span 0.1 eV), and the barrier for holes is 1.12 eV above the median of 6 series of measurements (whose values span 0.6 eV). In the check's Hf₀.₇Si₀.₃O₂ on Si, the insulator's conduction edge over the channel's valence edge is 0.37 eV below the median of 2 series of measurements (whose values span 0.5 eV), and the barrier for holes is 1.20 eV above the median of 2 series of measurements (whose values span 0.6 eV). In the check's Hf₀.₉Si₀.₁O₂ on Si, the insulator's conduction edge over the channel's valence edge is 0.25 eV below one group's measured value, and the barrier for holes is 0.63 eV above one group's measured value. This design may miss by another amount.", "percent_of_stacks_with_a_gap": 100.0, "channel_gap_ev": 1.117, "values": {"electron_barrier_ev": 1.627, "hole_barrier_ev": 3.495, "insulator_gap_ev": 6.239, "density_g_cm3": 7.271, "optical_permittivity": 3.674}, "standard_errors_of_sampling": {"electron_barrier_ev": 0.091, "hole_barrier_ev": 0.08, "insulator_gap_ev": 0.046, "density_g_cm3": 0.104, "optical_permittivity": 0.044}, "standard_deviation_between_stacks_ev": 0.179, "with_the_glass_edges_from": {"r2scan": {"electron_barrier_ev": 1.07, "hole_barrier_ev": 2.456}, "hse06": {"electron_barrier_ev": 1.374, "hole_barrier_ev": 3.178}, "dielectric_dependent_pbe0_at_rest": {"electron_barrier_ev": 1.784, "hole_barrier_ev": 3.716}}, "partly_crystallised_but_counted_with_the_rest": {"stacks": "1 of 10", "cells_of_the_glass": "0 of 6"}, "definitions": "The barrier for holes is the channel's valence edge less the insulator's, and that for electrons is the insulator's conduction edge less the channel's. By our own rule, the glass's valence edge passes over one filled level for every 20 anions, which in oxides usually puts it 0.2 to 0.7 eV under the highest, and with nitrogen can put it further. Its conduction edge passes over up to as many empty levels that are spread over fewer than ten atoms.", "run_times": ["r²SCAN and HSE06 on the channel's crystal in our DFT code (8 atoms): 26 s on 16 vCPUs (Intel Xeon).", "melt, quench and vibrations of the glass with PET-MAD, 6 runs (104 atoms): 1,534 to 2,556 s each on 4 vCPUs (AMD EPYC).", "r²SCAN relaxation of the glass in our DFT code, 6 runs (104 atoms): 89 to 651 s each on 16 vCPUs (AMD EPYC, Intel Xeon).", "levels of the glass in our DFT code, once with HSE06 and twice with dielectric-dependent PBE0, 6 runs (104 atoms): 507 to 1,567 s each on 16 vCPUs (AMD EPYC, Intel Xeon).", "melt and quench of the insulator on the channel with PET-MAD, 10 runs (221 atoms): 489 to 1,217 s each on 16 vCPUs (AMD EPYC, Intel Xeon).", "r²SCAN relaxation of the stack in our DFT code, 10 runs (221 atoms): 156 to 453 s each on 16 vCPUs (AMD EPYC, Intel Xeon)."]}